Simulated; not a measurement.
{"material": "amorphous SiO₂/largely crystalline HfO₂ with an oxide layer of Li", "family": "dipole layers between amorphous silica and largely crystalline hafnia", "design": {"dopant": "Li", "codopant": null, "share": 50}, "added_cations_1e14_per_cm2": {"Li": 7.26}, "method": "Learned potentials made this structure. NEP89 quenched the two films, and PET-MAD relaxed them, and then, with every mass set to 25 u, melted the middle of the stack at 5000 K, held it at 3200 K for 4.5 ps, cooled it to 1400 K in 9 ps and then to 100 K, and relaxed it. r²SCAN at 500 eV (PAW, Γ point, dipole correction) then relaxed it for up to 12 steps, towards 0.12 eV/Å. Atoms tagged 0 stayed where the potentials put them, and those tagged 2 moved as one body. The undoped stacks' and crystalline oxides' values were calculated beforehand in the DFT code, with the same PAW files. A threshold shift is the vacuum step of a blank, which is the same stack with a layer of HfO₂, less this stack's.", "check_against_measurements": "This method missed its check: for six elements, differences between mean shifts were 0.32 V off, where 0.25 was allowed and predicting no change gives 0.44. That supports a large change's direction, and not its size. The other quantities are unchecked. No measured shift was compared for Li.", "limits": "There is no silicon channel, gate metal or fixed charge, and the layer was put at the interface by hand. The potentials have no explicit long-range electrostatics. PET-MAD's energies favour large dipoles more than r²SCAN's do, so it probably exaggerates differences between layers. The slab's free faces can set its gap. The melt's height is fixed by an assumed volume for each oxide, which the added thickness mostly repeats.", "note": "This is one small glass. Its step scatters from glass to glass by 0.6 to 1.2 V, depending on the layer, so only the mean of many is a prediction. A state's shares are as the DFT code divides it among the atoms, and another division would give other shares.", "zero_of_the_shifts": "The blank only adds HfO₂ to HfO₂, which should shift nothing, yet its vacuum step lies 0.26 ± 0.05 V from that of the stack with no layer, for an unknown cause. So the zero of these shifts is unsure by about that much, and those from the blank were mostly more negative than the measured ones.", "threshold_shift_of_all_cells_V": {"mean": -0.852, "standard_error": 0.079, "cells": 126, "mean_from_the_stack_with_no_layer": -0.586}, "r2SCAN": {"vacuum_step_hafnia_less_silica_eV": -0.937, "slab_gap_eV": 4.278, "highest_filled_state_shares": {"Si": 0.0, "O": 0.95, "Hf": 0.05, "Li": 0.0}, "lowest_empty_state_shares": {"Si": 0.0, "O": 0.39, "Hf": 0.61, "Li": 0.0}, "threshold_shift_V": -0.757, "largest_force_left_eV_per_angstrom": 0.095, "dopants": {"Li": {"effective_coordination_number": 2.74, "oxygen_bond_angstrom": 1.97, "share_of_its_oxygens_on_Si": 0.65, "share_of_its_oxygens_on_Hf": 0.6}}, "Si_O_Si_bridges": 40, "oxygens_on_one_Si": 17, "O_O_bonds": 0}, "structure_from_the_learned_potentials": {"cell_angstrom": [10.5, 10.5, 28.0], "elements": "Si O O O O O Si O O O O O Si Si O Si O O O Si O O O Si O Si Si Si O O Si Si O Si Si Si O O O Si Si O Si O O Si O O O O O Si O Si O O O O Si O Si O Si O O O O O O O O O O O O O O O Hf Hf O O O O O Hf Hf Hf Hf O O O O O O O Hf O Hf Hf O Hf O Hf Hf O O O O O Hf O O O O O O Hf O O O Hf O O Hf Hf O Hf O O Hf O Hf Hf O Hf O O O O O O Hf Hf Li Li Li O O Li O O Li Li Li Li", "tags": "110111110011111110000100100001110110001000001000001010101010001011100111111222121221212111212211212222212221112112122112121111122212212211122211111111111111", "positions_angstrom": [[10.213, 3.052, 11.412], [0.426, 5.3, 12.998], [5.498, 1.942, 8.011], [4.852, 7.223, 11.787], [5.085, 9.935, 11.218], [9.648, 10.065, 13.138], [1.51, 7.796, 10.902], [1.177, 0.887, 14.296], [8.62, 5.064, 6.911], [3.021, 6.167, 8.217], [5.003, 10.208, 14.297], [8.798, 3.748, 11.095], [4.595, 8.451, 10.783], [5.234, 1.322, 14.103], [1.04, 3.936, 10.997], [9.856, 6.433, 12.503], [5.049, 4.321, 14.432], [2.45, 4.68, 6.008], [6.457, 4.384, 8.24], [3.416, 8.642, 6.472], [3.221, 0.674, 7.651], [8.051, 5.743, 9.576], [1.993, 8.897, 7.268], [6.089, 3.212, 7.189], [9.376, 1.753, 15.299], [8.752, 9.887, 7.533], [2.376, 6.126, 6.703], [6.188, 8.374, 8.023], [5.011, 3.895, 6.185], [3.92, 1.586, 10.133], [1.741, 4.996, 12.05], [4.25, 0.789, 11.541], [9.232, 0.253, 6.234], [7.799, 5.029, 11.031], [0.105, 8.877, 13.5], [0.744, 7.982, 7.795], [3.233, 3.182, 8.004], [9.786, 8.64, 7.706], [1.022, 7.678, 9.32], [7.53, 5.58, 8.027], [8.826, 3.444, 6.812], [0.48, 1.343, 7.851], [0.002, 1.269, 6.292], [3.533, 9.895, 5.442], [1.23, 8.779, 12.252], [3.462, 3.5, 6.404], [7.404, 2.807, 6.341], [4.726, 8.61, 7.405], [8.807, 0.345, 8.853], [3.287, 2.171, 5.498], [8.247, 10.393, 16.997], [3.953, 1.818, 8.553], [10.28, 2.482, 12.896], [2.821, 0.724, 6.045], [2.198, 6.274, 11.18], [9.991, 2.781, 5.885], [5.278, 1.66, 12.497], [9.069, 2.975, 8.354], [7.74, 8.848, 16.602], [6.768, 6.92, 7.605], [9.789, 1.638, 8.912], [0.836, 6.633, 6.865], [0.206, 2.132, 14.467], [7.237, 9.408, 7.359], [2.914, 0.477, 12.358], [10.329, 1.759, 10.421], [10.376, 7.103, 11.185], [3.229, 7.18, 5.791], [1.272, 0.677, 5.531], [7.32, 9.002, 15.02], [9.715, 7.484, 13.727], [5.734, 8.134, 9.575], [6.116, 5.345, 18.134], [3.706, 5.49, 18.936], [8.75, 2.071, 18.626], [10.14, 5.425, 22.509], [2.083, 5.431, 22.548], [7.651, 3.682, 20.74], [3.126, 3.827, 14.909], [0.935, 0.175, 22.129], [8.097, 3.936, 16.446], [10.177, 3.674, 20.552], [2.084, 8.924, 22.548], [8.846, 7.699, 16.77], [4.884, 5.437, 22.49], [9.834, 0.181, 18.447], [3.515, 8.929, 21.014], [4.519, 3.582, 18.357], [5.063, 5.533, 12.835], [8.887, 8.935, 19.015], [4.886, 1.936, 22.492], [3.652, 8.809, 18.894], [10.177, 7.176, 20.552], [4.926, 7.181, 20.531], [1.059, 3.354, 15.069], [6.263, 8.368, 17.196], [8.768, 5.432, 21.036], [6.029, 6.732, 14.237], [8.767, 1.932, 21.036], [0.935, 7.177, 22.131], [7.653, 7.184, 20.741], [6.176, 0.185, 22.124], [4.885, 8.934, 22.488], [2.806, 10.278, 14.373], [0.936, 3.676, 22.131], [2.397, 0.177, 20.73], [4.925, 3.68, 20.535], [3.051, 10.085, 16.397], [1.059, 8.868, 14.829], [9.002, 5.565, 18.89], [6.177, 3.683, 22.123], [3.439, 3.816, 16.8], [2.289, 5.722, 14.941], [7.325, 5.434, 22.553], [3.532, 1.86, 18.884], [2.399, 3.68, 20.733], [10.14, 8.933, 22.508], [5.28, 8.308, 15.193], [0.885, 6.551, 17.095], [2.087, 1.926, 22.548], [0.814, 9.204, 18.177], [6.177, 7.184, 22.12], [6.269, 4.746, 11.443], [3.46, 8.275, 14.318], [10.07, 7.358, 18.333], [2.206, 7.408, 15.819], [6.236, 2.665, 17.78], [3.516, 1.929, 21.016], [7.328, 1.936, 22.558], [7.649, 0.186, 20.742], [7.702, 4.154, 18.335], [7.325, 8.936, 22.554], [3.515, 5.432, 21.016], [2.555, 10.491, 18.22], [2.396, 7.179, 20.729], [8.767, 8.935, 21.034], [3.113, 4.477, 12.716], [8.321, 5.947, 12.295], [4.084, 7.222, 16.578], [4.924, 0.182, 20.535], [10.145, 1.926, 22.504], [10.175, 0.173, 20.549], [4.865, 7.102, 18.419], [7.756, 1.918, 16.458], [7.78, 7.514, 13.911], [4.659, 6.082, 8.893], [0.759, 0.49, 12.22], [0.968, 1.282, 18.192], [3.792, 1.821, 14.681], [1.683, 5.712, 9.361], [6.608, 1.666, 14.868], [3.012, 8.524, 10.469], [6.42, 4.92, 15.559], [0.582, 5.07, 15.73], [0.859, 3.004, 19.01], [8.221, 0.082, 14.101]]}, "structure_after_r2SCAN": {"cell_angstrom": [10.5, 10.5, 28.0], "elements": "Si O O O O O Si O O O O O Si Si O Si O O O Si O O O Si O Si Si Si O O Si Si O Si Si Si O O O Si Si O Si O O Si O O O O O Si O Si O O O O Si O Si O Si O O O O O O O O O O O O O O O Hf Hf O O O O O Hf Hf Hf Hf O O O O O O O Hf O Hf Hf O Hf O Hf Hf O O O O O Hf O O O O O O Hf O O O Hf O O Hf Hf O Hf O O Hf O Hf Hf O Hf O O O O O O Hf Hf Li Li Li O O Li O O Li Li Li Li", "tags": "110111110011111110000100100001110110001000001000001010101010001011100111111222121221212111212211212222212221112112122112121111122212212211122211111111111111", "positions_angstrom": [[10.388, 3.169, 11.375], [0.625, 5.451, 12.989], [5.498, 1.942, 8.011], [4.912, 7.434, 11.845], [5.169, 10.086, 11.194], [9.95, 10.236, 13.15], [1.64, 7.892, 10.871], [1.39, 1.148, 14.46], [8.62, 5.064, 6.911], [3.021, 6.167, 8.217], [5.267, 10.53, 14.326], [8.974, 3.9, 11.142], [4.667, 8.604, 10.776], [5.47, 1.628, 14.059], [1.222, 4.054, 10.973], [10.041, 6.584, 12.535], [5.255, 4.672, 14.532], [2.45, 4.68, 6.008], [6.457, 4.384, 8.24], [3.416, 8.642, 6.472], [3.221, 0.674, 7.651], [8.105, 5.786, 9.555], [1.993, 8.897, 7.268], [6.089, 3.212, 7.189], [9.56, 2.116, 15.239], [8.752, 9.887, 7.533], [2.376, 6.126, 6.703], [6.188, 8.374, 8.023], [5.011, 3.895, 6.185], [3.941, 1.673, 10.139], [1.93, 5.122, 12.038], [4.375, 0.955, 11.552], [9.232, 0.253, 6.234], [7.958, 5.169, 11.068], [0.378, 9.023, 13.507], [0.744, 7.982, 7.795], [3.233, 3.182, 8.004], [9.786, 8.64, 7.706], [1.09, 7.727, 9.308], [7.53, 5.58, 8.027], [8.826, 3.444, 6.812], [0.48, 1.343, 7.851], [0.002, 1.269, 6.292], [3.533, 9.895, 5.442], [1.456, 8.854, 12.247], [3.462, 3.5, 6.404], [7.404, 2.807, 6.341], [4.726, 8.61, 7.405], [8.807, 0.345, 8.853], [3.287, 2.171, 5.498], [8.497, 10.843, 16.998], [3.953, 1.818, 8.553], [10.58, 2.614, 12.858], [2.821, 0.724, 6.045], [2.348, 6.377, 11.122], [9.991, 2.781, 5.885], [5.447, 1.856, 12.43], [9.069, 2.975, 8.354], [8.041, 9.284, 16.612], [6.768, 6.92, 7.605], [9.789, 1.638, 8.912], [0.836, 6.633, 6.865], [0.444, 2.42, 14.476], [7.237, 9.408, 7.359], [3.066, 0.682, 12.429], [10.388, 1.866, 10.391], [10.516, 7.25, 11.203], [3.229, 7.18, 5.791], [1.272, 0.677, 5.531], [7.612, 9.372, 15.026], [9.956, 7.645, 13.762], [5.789, 8.213, 9.587], [6.432, 5.766, 18.146], [4.025, 5.96, 18.945], [9.047, 2.529, 18.651], [10.474, 5.904, 22.522], [2.417, 5.91, 22.561], [7.985, 4.162, 20.753], [3.348, 4.104, 14.97], [1.269, 0.654, 22.142], [8.417, 4.339, 16.442], [10.511, 4.153, 20.565], [2.418, 9.403, 22.561], [9.196, 8.188, 16.782], [5.218, 5.916, 22.503], [10.133, 0.657, 18.459], [3.849, 9.408, 21.027], [4.82, 4.056, 18.371], [5.253, 5.791, 12.891], [9.195, 9.408, 19.027], [5.22, 2.415, 22.505], [3.982, 9.27, 18.91], [10.511, 7.656, 20.565], [5.26, 7.66, 20.544], [1.275, 3.673, 15.045], [6.584, 8.771, 17.219], [9.102, 5.911, 21.049], [6.293, 7.058, 14.223], [9.101, 2.411, 21.049], [1.269, 7.656, 22.144], [7.987, 7.663, 20.754], [6.51, 0.664, 22.137], [5.218, 9.413, 22.501], [3.048, 10.584, 14.464], [1.27, 4.155, 22.144], [2.731, 0.656, 20.743], [5.259, 4.159, 20.548], [3.346, 10.513, 16.453], [1.342, 9.084, 14.826], [9.303, 6.033, 18.891], [6.511, 4.162, 22.136], [3.637, 4.169, 16.86], [2.544, 6.019, 14.928], [7.658, 5.913, 22.566], [3.854, 2.326, 18.914], [2.733, 4.159, 20.746], [10.474, 9.412, 22.521], [5.584, 8.643, 15.204], [1.172, 6.93, 17.132], [2.42, 2.405, 22.561], [1.126, 9.664, 18.242], [6.511, 7.663, 22.133], [6.431, 4.936, 11.524], [3.754, 8.607, 14.373], [10.393, 7.826, 18.354], [2.519, 7.677, 15.836], [6.52, 3.12, 17.749], [3.85, 2.408, 21.029], [7.661, 2.415, 22.571], [7.983, 0.665, 20.755], [8.045, 4.583, 18.334], [7.658, 9.414, 22.567], [3.849, 5.91, 21.029], [2.861, 10.948, 18.264], [2.73, 7.658, 20.742], [9.101, 9.414, 21.048], [3.312, 4.668, 12.736], [8.506, 6.118, 12.304], [4.399, 7.586, 16.604], [5.258, 0.661, 20.548], [10.478, 2.405, 22.518], [10.509, 0.652, 20.562], [5.195, 7.562, 18.444], [7.954, 2.337, 16.421], [8.037, 7.862, 13.925], [4.63, 6.145, 8.956], [0.995, 0.702, 12.305], [1.268, 1.746, 18.192], [4.034, 2.148, 14.639], [1.696, 5.734, 9.389], [6.822, 2.067, 14.816], [3.109, 8.644, 10.376], [6.687, 5.361, 15.583], [0.81, 5.405, 15.723], [1.2, 3.482, 18.999], [8.592, 0.413, 14.137]]}, "run_times": ["melt and quench of 2 cells with the learned potential PET-MAD, 64 runs (156 atoms): 1,979 to 5,468 s each on 4 vCPUs (AMD EPYC, Intel Xeon).", "r²SCAN relaxation, 126 runs (156 atoms): 79 to 797 s each on 16 vCPUs (AMD EPYC, Intel Xeon).", "HSE06 single point, 4 runs (156 atoms): 360 to 636 s each on 16 vCPUs (AMD EPYC, Intel Xeon)."]}